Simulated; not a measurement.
{"step": "SiClN(CH3)2* → N(CH3)2* + SiCl*", "face": "CoSi₂(110)", "about": "Part of a network of reactions for the thermal atomic layer deposition of CoSi2 on itself. The slab was cut from the crystal at rev-vdW-DF2's lattice (a = 5.349 Å), and is 7.6 Å thick, with its lowest 60% of atoms held and Co and Si outermost. In rev-vdW-DF2 its surface energy is 16% above that of the lowest face that was tried, (111), at chemical potentials midway between those of the film's equilibria with its two neighbouring solids. In rev-vdW-DF2's tests of this slab with Cl, CO and an adatom, a finer k-mesh than the energies' moved an energy of adsorption by up to 0.03 eV (1.8%), a wider cell (where the site was the same) by 0.02 eV (1.3%), and more held layers by 0.03 eV (1.8%), where the percentages are of those energies' mean size.", "method": "Plane-wave PAW DFT in our DFT code. rev-vdW-DF2 made the structures and vibrations, from starts that learned potentials proposed, and r²SCAN+rVV10, optB88-vdW and RPBE are single points on those structures. optB88-vdW is close kin to rev-vdW-DF2, so their agreement shows little, and RPBE has no dispersion, so it binds large fragments too weakly. A star marks what is adsorbed. Each fragment is alone in its cell on a clean face, where a film that grows is crowded and rough. Energies are electronic, with no zero-point energy unless they say so. The slab is Co30Si60, with its lowest 54 atoms held, in a cell of 1.21 nm² by 25 Å, with a dipole correction. Its k-mesh is 2×2 shifted for structures and 3×3 shifted for energies, which are extrapolated from a Gaussian smearing of 0.2 eV. Each energy had a search for lower electronic states. rev-vdW-DF2's also tested for a magnet, and the other methods have spin only where it found one. Wavenumbers are with the slab held still, so by the reduced mass the stretch of a bond to one of its atoms is too low, by up to about half where that atom is much the lighter. Reactants and products are each at their lowest found, and apart, from runs that aren't among those timed here. Atoms count as bonded within 1.22 times the sum of their covalent radii plus 0.1 Å, and hollows of different stacking aren't told apart.", "search": "The learned potential PET-MAD began 18 scans and 40 guesses with the bonds half made, and refined the lowest, which it also tried at 24 other places. Another learned potential climbed from 32 copies of the lowest tops. DFT tried 3 of the lowest paths, and a lower one may exist. Moves between sites and conformers are taken to be faster than the step. One calculator jumped between all these structures, which is the likely cause of any warning on its trajectory's energy.", "known_errors": ["Against 15 barriers of small molecules on Ru, Rh, Ir and NiAl, derived from measurements (three are those of functionals that match molecular beams, one of them RPBE), the mean absolute error was 0.41 eV (46% of the mean size) in rev-vdW-DF2, 0.50 (55%) in r²SCAN+rVV10, 0.35 (39%) in optB88-vdW and 0.16 (18%) in RPBE. On average rev-vdW-DF2 put the 7 from the gas 0.56 eV (77%) too low, the 5 splittings on the surface 0.29 eV (31%) too low and the 3 recombinations 0.28 eV (22%) too high. In rev-vdW-DF2, 29 differences between them of over 0.2 eV (0.87 on average) were 58% off, and 86% had the right sign. So rev-vdW-DF2 missed our pass mark (0.2 eV and 25%, with differences under 50% off and 85% right in sign). RPBE met it. Trends between faces are barely tested. No measured case had a halogen, a precursor or a large ligand, or was on Mo or a silicide.", "A random 162 steps were searched again on PET-MAD alone, about three times as hard and from another seed. In rev-vdW-DF2 its top was over 0.1 eV lower (about 14% of a typical barrier) in 24, and that much higher in 11. Only 10 of the lower ones were converged saddles that lead to the products, and those were at most 0.5 eV lower.", "As a test of the program alone, VASP made r²SCAN+rVV10 single points on the same structures for 1099 steps of smaller fragments without spin. Its barriers differed from our DFT code's by a mean 0.004 eV (0.6% of their mean size), and by at most 0.03."], "outcome": "The top is a saddle that was converged on DFT's forces, with a negative curvature along its mode. DFT relaxations from its two sides gave the structures before and after it. Those could stop at 0.05 eV/Å, so either may be a shelf and no true minimum.", "top_above_the_reactants_eV": {"rev-vdW-DF2": 0.48, "r²SCAN+rVV10": 0.6, "optB88-vdW": 0.47, "RPBE": 0.32, "range": "0.28 eV, 60% of their mean size (0.13 eV without RPBE)"}, "reaction_energy_eV": {"rev-vdW-DF2": -0.63, "r²SCAN+rVV10": -0.84, "optB88-vdW": -0.54, "RPBE": -0.7, "range": "0.30 eV, 44% of their mean size (0.30 eV without RPBE)", "signs": "agree"}, "rates": {"about": "By transition-state theory, at kT/h over the highest in free energy of the top and the two sides, with no tunnelling, diffusion or count of equivalent paths. Where two fragments meet, a constant is per site, and is to be multiplied by both coverages. The adsorbate's atoms vibrate harmonically on a rigid slab, with imaginary modes and those under 50 cm⁻¹ raised to that, which understates the entropy of what is loosely bound.", "°C": [200, 300, 400], "forward": {"rev-vdW-DF2_zero_point_change_to_the_top_eV": -0.03, "rev-vdW-DF2_prefactor_over_the_top_at_300_°C_per_s": "1.6e+13", "log10_rate_constant_per_s": {"rev-vdW-DF2": [8.4, 9.3, 9.9], "r²SCAN+rVV10": [7.2, 8.3, 9.0], "optB88-vdW": [8.5, 9.4, 10.0], "RPBE": [10.1, 10.7, 11.1], "range": [2.9, 2.4, 2.1], "range_without_RPBE": [1.3, 1.1, 1.0]}}, "backward": {"rev-vdW-DF2_zero_point_change_to_the_top_eV": -0.02, "rev-vdW-DF2_prefactor_over_the_top_at_300_°C_per_s": "6.2e+12", "log10_rate_constant_per_s": {"rev-vdW-DF2": [1.1, 3.2, 4.6], "r²SCAN+rVV10": [-2.3, 0.4, 2.3], "optB88-vdW": [2.3, 4.2, 5.5], "RPBE": [2.2, 4.0, 5.4], "range": [4.6, 3.8, 3.2], "range_without_RPBE": [4.6, 3.8, 3.2]}}}, "in_rev-vdW-DF2": {"apart": {"SiClN(CH3)2*": "N to 1 Si; Si to 1 Co and 3 Si", "N(CH3)2*": "N to 2 Si", "SiCl*": "Si to 2 Co and 4 Si"}, "along_the_path": {"before": {"eV_against_the_top_on_the_structures_mesh": -0.47, "parting_N5–Si10_Å": 1.97, "bonded": "N to 1 Si; Si to 1 Co and 3 Si"}, "top": {"eV_against_the_top_on_the_structures_mesh": 0.0, "parting_N5–Si10_Å": 2.81, "bonded": "N to 1 Si; Si to 2 Co and 4 Si"}, "after": {"eV_against_the_top_on_the_structures_mesh": -0.57, "parting_N5–Si10_Å": 3.62, "bonded": "N to 1 Co and 1 Si; Si to 2 Co and 4 Si"}}, "at_the_top": {"bonds_to_the_slab_Å": {"N5–Si(s)": [1.8], "Si10–Si(s)": [2.52, 2.56, 2.85, 2.9], "Si10–Co(s)": [2.54, 2.62]}, "own_bonds_Å": {"C1–N5": 1.46, "N5–C6": 1.47, "Si10–Cl11": 2.11}, "bader_charge_e": -0.61, "bader_charges_e": {"C1": 0.32, "N5": -1.37, "C6": 0.31, "Si10": 0.77, "Cl11": -0.73}, "work_function_eV": {"clean": 5.09, "with_it": 4.76}, "d_band_centre_of_the_bonded_atoms_when_clean_eV": -1.17, "largest_move_of_a_slab_atom_Å": 0.37, "wavenumbers_cm-1": "54i 60 97 105 122 135 158 194 211 224 272 290 315 472 519 915 1025 1060 1102 1125 1216 1381 1406 1410 1422 1429 1445 2887 2897 2946 2968 2999 3005", "structure_Å": "C1 0.00 0.00 2.63; H2 0.33 0.62 3.48; H3 -0.27 -1.01 3.00; H4 0.84 -0.11 1.93; N5 -1.14 0.65 1.98; C6 -2.26 0.74 2.92; H7 -3.07 1.35 2.50; H8 -2.66 -0.26 3.16; H9 -1.91 1.22 3.85; Si10 -0.93 3.31 1.13; Cl11 -0.81 3.70 3.20; Si(s) -1.52 0.63 0.22; Co(s) -3.10 2.36 0.01; Co(s) 1.30 3.92 0.07; Si(s) -2.79 4.68 0.03; Si(s) 1.06 1.71 -0.11; Si(s) -0.41 5.51 0.00"}}, "run_times": ["a search for a fragment's poses with the learned potential PET-MAD (101 atoms): 1,115 s on 16 vCPUs (Intel Xeon).", "a search for a step's saddles with the learned potential PET-MAD (101 atoms): 700 s on 16 vCPUs (Intel Xeon).", "rev-vdW-DF2 search for a saddle and its ends in our DFT code, with the learned potential PET-MAD choosing the steps (101 atoms): 4,010 s on 16 vCPUs (Intel Xeon).", "rev-vdW-DF2 relaxation of a slab in our DFT code (90 atoms): 25 s on 16 vCPUs (AMD EPYC).", "rev-vdW-DF2 single point on a slab in our DFT code, with a search for lower electronic states, 3 runs (90 to 101 atoms): 59 to 546 s each on 16 vCPUs (AMD EPYC, Intel Xeon).", "r²SCAN+rVV10 single point on a slab in our DFT code, with a search for lower electronic states, 2 runs (90 to 101 atoms): 132 to 303 s each on 16 vCPUs (AMD EPYC, Intel Xeon).", "optB88-vdW single point on a slab in our DFT code, with a search for lower electronic states, 2 runs (90 to 101 atoms): 68 to 154 s each on 16 vCPUs (Intel Xeon).", "RPBE single point on a slab in our DFT code, with a search for lower electronic states, 2 runs (90 to 101 atoms): 38 to 177 s each on 16 vCPUs (AMD EPYC, Intel Xeon).", "searches for saddles and their ends with a learned potential, and not DFT (101 atoms): 27 s on one shared H100.", "rev-vdW-DF2 force constants of an adsorbate by finite differences in our DFT code, 2 runs (101 atoms): 368 to 1,837 s each on 16 vCPUs (AMD EPYC, Intel Xeon)."]}